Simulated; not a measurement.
{"formula": "ScNi2Sb", "space_group": "P6_3/mmc", "property": "orbital make-up of the electronic states", "method": {"name": "r²SCAN, with Löwdin's projections of the states", "program": "our DFT code", "known_error": "In our tests on 61 crystals, our DFT code and VASP agreed within 0.05 eV on a centre and 1 point on a share nine times in ten, but another choice of orbitals often changes a share by 10 to 60% of itself, and typically moves a centre by 0.1 eV, or by 0.3 for an early metal's d and 0.7 for a metal's p."}, "notes": ["Our DFT code projects the states on free atoms' orbitals, made orthogonal by Löwdin's method, and our own script averages over energy, so counts and shares are approximate.", "A shell's centre is the mean energy of the middle 80% of its filled states, over all its element's atoms, and its marks are the means around their 10% and 90% points. Its count includes its share of the bonds, so a formally empty shell has one too.", "Energies are from the Fermi level, and states are counted down to −12 eV, or −17 for Sc 3d, Sb 5s and Sb 5p. A shell may have gaps between its marks, so its centre is a mean and needn't be a level. Weight in a distant band can pull a mark far out, and the centre too.", "Densities of states are of both spins, and are converged to about 5%, except beside narrow peaks and in dips. Those at the Fermi level are averaged over about 0.1 eV, so beside a steep edge they take in its tail.", "The rest of the states lies in shells that aren't named, such as most elements' outer s, or in no orbital, as between the atoms. Most metals' empty p shells aren't projected on, so their neighbours' counts and shares take in part of that weight.", "The d shell of Sc is wide enough to take in part of the neighbours' states, so its weight in the filled states and at the Fermi level can be too high.", "These states are calculated without spin–orbit coupling, which would split Sb 5p."], "structure": {"cell": {"a": 4.195, "c": 8.229}, "sites": [["Sc", "2c", "1/3", "2/3", 0.25], ["Ni", "4f", "1/3", "2/3", 0.591], ["Sb", "2a", 0, 0, 0]], "relaxed_in": "r²SCAN", "starting_structure": "a calculated one from the Alexandria database"}, "values": {"filled_shells": {"Sc 3d": {"electrons_per_atom": 1.9, "centre_eV": -2.33, "lower_mark_eV": -6.1, "upper_mark_eV": -0.5}, "Ni 3d": {"electrons_per_atom": 8.9, "centre_eV": -2.09, "lower_mark_eV": -3.5, "upper_mark_eV": -1.1}, "Sb 5s": {"electrons_per_atom": 1.5, "centre_eV": -10.79, "lower_mark_eV": -11.7, "upper_mark_eV": -6.6}, "Sb 5p": {"electrons_per_atom": 3.8, "centre_eV": -4.38, "lower_mark_eV": -6.4, "upper_mark_eV": -1.2}}, "states_at_the_fermi_level_per_eV_per_atom": 0.74, "mean_states_per_eV_per_atom_in_ranges_from_the_fermi_level": {"−1.5 to 0 eV": 0.97, "−0.3 to 0 eV": 0.42, "0 to 0.3 eV": 0.76, "0 to 1.5 eV": 0.35}, "shares_at_the_fermi_level_percent": {"Ni 3d": 52, "Sc 3d": 23, "Sb 5p": 17, "the rest": 7}, "states_at_the_fermi_level_per_eV_per_atom_of_its_element": {"Sc 3d": 0.67, "Ni 3d": 0.77, "Sb 5s": 0.013, "Sb 5p": 0.51}}, "ground_state": {"method": "r²SCAN", "program": "our DFT code", "energy_above_hull_meV_per_atom": 140, "magnetic_order": "none"}, "notes_on_the_results": {"notes": ["Within 1.5 eV of the Fermi level the density of states, per eV and atom and averaged over about 0.1 eV, is highest (2.27) at −1.25 eV. It stays above half of that from −2.93 to −1.02 eV, which reaches beyond those 1.5 eV. Within 1.5 eV of the Fermi level it is lowest (0.12) at +1.10 eV."]}, "run_times": {"this_property": ["Our DFT code, r²SCAN single point with density of states (8 atoms, 500 k-points, 2,592-point k-mesh for the density of states): 77 s on 4 vCPUs (Intel Xeon)."]}}